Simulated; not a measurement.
{"material": "amorphous Al₀.₉Si₀.₁O₁.₅₅ on 4H-SiC", "family": "amorphous insulators on GaN and silicon carbide", "design": {"channel": "4H-SiC", "host": "Al", "guest": "Si", "share": 0.1, "nitrogen": 0}, "what": "one periodic stack of amorphous Al₀.₉Si₀.₁O₁.₅₅ and 4H-SiC(0001), with two interfaces", "formula": "Al40C120H24O80Si124", "method": "Quenched from the melt with the learned potential PET-MAD, and partly relaxed in r²SCAN with the channel's inner planes held. The barriers use this stack's line-up, HSE06 edges for the channel, and dielectric-dependent PBE0 edges for the vibrating glass. The channel is two mirrored halves, whose backs are capped with hydrogen and face each other across a gap.", "check_against_measurements": {"summary": "Barriers for holes were compared with 18 photoemission values from three groups, mostly of simple oxides on GaN. A change of insulator within one group's values was 0.63 eV off, against 1.03 eV for predicting no change, but among the metal oxides alone it was hardly better than predicting no change. Barriers for electrons failed the same check (1.6 eV off, no better than no change), and oxynitrides, the interface's own dipole and the other properties are unchecked.", "properties": {"barrier for holes": {"bar": "missed, with an error in a change of 0.63 eV, where 0.5 was allowed and predicting no change gives 1.03", "least_change_taken_as_resolved": "0.65 eV"}}, "failed": {"barrier for electrons": "an error in a change of 1.63 eV, against a bar of 0.50 and 1.60 for predicting no change"}}, "known_limit": "Against 12 measured cases on GaN and SiC, ten of this method's conduction edges were within about 0.8 eV, as often high as low. MgO's was about 3 eV too low, and that of an oxide of Al and Ti 1.5 eV too high. So a change in the barrier for electrons between insulators was no better than predicting none.", "caveats": ["By our own rule, a cell is partly crystallised if its cations' strongest Bragg peak is over half a perfect crystal's. Glassy ones have 0.15 to 0.4 of it, and some lie between.", "The hybrid's gaps of these glasses can miss those of real films by about 2 eV either way. Silica's is 9.9 eV against a measured 8.9 (Afanas'ev and Stesmans, 2000), and MgO's barriers on GaN are 2.3 eV for holes and 0.1 for electrons, against a measured 1.2 and 2.8 (Supardan and colleagues, 2019)."], "against_photoemission": "This very pair wasn't compared. In the check's Al₂O₃ on 4H-SiC, the insulator's conduction edge over the channel's valence edge is 0.82 eV below one group's measured value, and the barrier for holes is 0.71 eV above one group's measured value. This design may miss by another amount.", "quench_ps": 13.8, "partly_crystallised": false, "strongest_bragg_peak_of_the_cations": 0.281, "barriers_ev": {"electrons": 1.308, "holes": 3.058}, "r2scan_gap_at_one_k_point_ev": 2.3, "largest_force_left_ev_angstrom": 0.158, "structure_from_learned_potential": {"lattice_angstrom": [[9.228, 5.328, 0.0], [-9.228, 5.328, 0.0], [0.0, 0.0, 44.721]], "sites_fractional": [["Si", 0.0007, 0.498, 0.6144], ["Si", 0.1678, 0.832, 0.613], ["Si", 0.9989, 0.0008, 0.6121], ["Si", 0.169, 0.3372, 0.6114], ["Si", 0.3273, 0.6606, 0.6142], ["Si", 0.3341, 0.1698, 0.6138], ["Si", 0.5045, 0.5024, 0.6163], ["Si", 0.6704, 0.8347, 0.6143], ["Si", 0.5017, 0.0007, 0.6053], ["Si", 0.6752, 0.3359, 0.6163], ["Si", 0.8366, 0.6694, 0.6139], ["Si", 0.8367, 0.1652, 0.6128], ["C", 0.1651, 0.6652, 0.5988], ["C", 0.3347, 0.0022, 0.5991], ["C", 0.1671, 0.1676, 0.5985], ["C", 0.3377, 0.5011, 0.5989], ["C", 0.4991, 0.831, 0.6005], ["C", 0.505, 0.3343, 0.6013], ["C", 0.6681, 0.668, 0.5998], ["C", 0.8334, 0.9993, 0.5982], ["C", 0.6696, 0.1675, 0.599], ["C", 0.8359, 0.5013, 0.5998], ["C", 0.0031, 0.8363, 0.599], ["C", 0.0002, 0.3332, 0.5983], ["Si", 0.1653, 0.6653, 0.5569], ["Si", 0.333, 0.0006, 0.5559], ["Si", 0.1666, 0.167, 0.5564], ["Si", 0.3344, 0.5001, 0.5569], ["Si", 0.4997, 0.8318, 0.5564], ["Si", 0.5015, 0.3345, 0.5579], ["Si", 0.6667, 0.6665, 0.5574], ["Si", 0.8337, 0.9997, 0.5564], ["Si", 0.6678, 0.1679, 0.5561], ["Si", 0.8336, 0.5004, 0.5574], ["Si", 0.0, 0.8334, 0.5567], ["Si", 0.0002, 0.3336, 0.5565], ["C", 0.1667, 0.5, 0.5425], ["C", 0.3333, 0.8333, 0.5425], ["C", 0.1667, 1.0, 0.5425], ["C", 0.3333, 0.3333, 0.5425], ["C", 0.5, 0.6667, 0.5425], ["C", 0.5, 0.1667, 0.5425], ["C", 0.6667, 0.5, 0.5425], ["C", 0.8333, 0.8333, 0.5425], ["C", 0.6667, 1.0, 0.5425], ["C", 0.8333, 0.3333, 0.5425], ["C", 0.0, 0.6667, 0.5425], ["C", 0.0, 0.1667, 0.5425], ["Si", 0.1667, 0.5, 0.5002], ["Si", 0.3333, 0.8333, 0.5002], ["Si", 0.1667, 1.0, 0.5002], ["Si", 0.3333, 0.3333, 0.5002], ["Si", 0.5, 0.6667, 0.5002], ["Si", 0.5, 0.1667, 0.5002], ["Si", 0.6667, 0.5, 0.5002], ["Si", 0.8333, 0.8333, 0.5002], ["Si", 0.6667, 1.0, 0.5002], ["Si", 0.8333, 0.3333, 0.5002], ["Si", 0.0, 0.6667, 0.5002], ["Si", 0.0, 0.1667, 0.5002], ["C", 0.1667, 0.6667, 0.4861], ["C", 0.3333, 0.0, 0.4861], ["C", 0.1667, 0.1667, 0.4861], ["C", 0.3333, 0.5, 0.4861], ["C", 0.5, 0.8333, 0.4861], ["C", 0.5, 0.3333, 0.4861], ["C", 0.6667, 0.6667, 0.4861], ["C", 0.8333, 0.0, 0.4861], ["C", 0.6667, 0.1667, 0.4861], ["C", 0.8333, 0.5, 0.4861], ["C", 0.0, 0.8333, 0.4861], ["C", 0.0, 0.3333, 0.4861], ["Si", 0.1667, 0.6667, 0.4439], ["Si", 0.3333, 0.0, 0.4439], ["Si", 0.1667, 0.1667, 0.4439], ["Si", 0.3333, 0.5, 0.4439], ["Si", 0.5, 0.8333, 0.4439], ["Si", 0.5, 0.3333, 0.4439], ["Si", 0.6667, 0.6667, 0.4439], ["Si", 0.8333, 0.0, 0.4439], ["Si", 0.6667, 0.1667, 0.4439], ["Si", 0.8333, 0.5, 0.4439], ["Si", 0.0, 0.8333, 0.4439], ["Si", 0.0, 0.3333, 0.4439], ["C", 1.0, 0.5, 0.4299], ["C", 0.1667, 0.8333, 0.4299], ["C", 0.0, 0.0, 0.4299], ["C", 0.1667, 0.3333, 0.4299], ["C", 0.3333, 0.6667, 0.4299], ["C", 0.3333, 0.1667, 0.4299], ["C", 0.5, 0.5, 0.4299], ["C", 0.6667, 0.8333, 0.4299], ["C", 0.5, 1.0, 0.4299], ["C", 0.6667, 0.3333, 0.4299], ["C", 0.8333, 0.6667, 0.4299], ["C", 0.8333, 0.1667, 0.4299], ["Si", 1.0, 0.5, 0.3876], ["Si", 0.1667, 0.8333, 0.3876], ["Si", 0.0, 0.0, 0.3876], ["Si", 0.1667, 0.3333, 0.3876], ["Si", 0.3333, 0.6667, 0.3876], ["Si", 0.3333, 0.1667, 0.3876], ["Si", 0.5, 0.5, 0.3876], ["Si", 0.6667, 0.8333, 0.3876], ["Si", 0.5, 1.0, 0.3876], ["Si", 0.6667, 0.3333, 0.3876], ["Si", 0.8333, 0.6667, 0.3876], ["Si", 0.8333, 0.1667, 0.3876], ["C", 0.1667, 0.6667, 0.3735], ["C", 0.3333, 0.0, 0.3735], ["C", 0.1667, 0.1667, 0.3735], ["C", 0.3333, 0.5, 0.3735], ["C", 0.5, 0.8333, 0.3735], ["C", 0.5, 0.3333, 0.3735], ["C", 0.6667, 0.6667, 0.3735], ["C", 0.8333, 0.0, 0.3735], ["C", 0.6667, 0.1667, 0.3735], ["C", 0.8333, 0.5, 0.3735], ["C", 0.0, 0.8333, 0.3735], ["C", 0.0, 0.3333, 0.3735], ["H", 0.1667, 0.6667, 0.3495], ["H", 0.3333, 0.0, 0.3495], ["H", 0.1667, 0.1667, 0.3495], ["H", 0.3333, 0.5, 0.3495], ["H", 0.5, 0.8333, 0.3495], ["H", 0.5, 0.3333, 0.3495], ["H", 0.6667, 0.6667, 0.3495], ["H", 0.8333, 0.0, 0.3495], ["H", 0.6667, 0.1667, 0.3495], ["H", 0.8333, 0.5, 0.3495], ["H", 0.0, 0.8333, 0.3495], ["H", 0.0, 0.3333, 0.3495], ["Si", 0.9967, 0.5061, 0.9979], ["Si", 0.1751, 0.8485, 0.9976], ["Si", 0.9969, 0.9999, 0.0023], ["Si", 0.1568, 0.3308, 0.0021], ["Si", 0.325, 0.6595, 0.9972], ["Si", 0.3318, 0.1775, 0.0015], ["Si", 0.4999, 0.5042, 0.0006], ["Si", 0.6622, 0.8341, 0.0011], ["Si", 0.4987, 0.002, 0.0016], ["Si", 0.6631, 0.3358, 0.0005], ["Si", 0.8379, 0.674, 0.9983], ["Si", 0.8306, 0.166, 0.9991], ["C", 0.1656, 0.673, 0.0113], ["C", 0.3345, 0.0088, 0.0143], ["C", 0.1612, 0.1675, 0.0154], ["C", 0.329, 0.4983, 0.0137], ["C", 0.4921, 0.829, 0.0134], ["C", 0.4996, 0.3388, 0.015], ["C", 0.6684, 0.6693, 0.0136], ["C", 0.8312, 0.0014, 0.0151], ["C", 0.6668, 0.1689, 0.0139], ["C", 0.8326, 0.5047, 0.0128], ["C", 0.0044, 0.837, 0.0135], ["C", 0.9943, 0.3382, 0.0135], ["Si", 0.1666, 0.6683, 0.0551], ["Si", 0.333, 0.0011, 0.0564], ["Si", 0.1657, 0.1667, 0.0571], ["Si", 0.3329, 0.5002, 0.0562], ["Si", 0.4979, 0.8317, 0.0559], ["Si", 0.5001, 0.3343, 0.0568], ["Si", 0.6675, 0.667, 0.0561], ["Si", 0.8329, 0.0004, 0.0567], ["Si", 0.6671, 0.167, 0.0562], ["Si", 0.8338, 0.5012, 0.0557], ["Si", 0.0011, 0.8335, 0.0561], ["Si", 0.9985, 0.3344, 0.0561], ["C", 0.1667, 0.5, 0.0703], ["C", 0.3333, 0.8333, 0.0703], ["C", 0.1667, 1.0, 0.0703], ["C", 0.3333, 0.3333, 0.0703], ["C", 0.5, 0.6667, 0.0703], ["C", 0.5, 0.1667, 0.0703], ["C", 0.6667, 0.5, 0.0703], ["C", 0.8333, 0.8333, 0.0703], ["C", 0.6667, 1.0, 0.0703], ["C", 0.8333, 0.3333, 0.0703], ["C", 0.0, 0.6667, 0.0703], ["C", 0.0, 0.1667, 0.0703], ["Si", 0.1667, 0.5, 0.1126], ["Si", 0.3333, 0.8333, 0.1126], ["Si", 0.1667, 1.0, 0.1126], ["Si", 0.3333, 0.3333, 0.1126], ["Si", 0.5, 0.6667, 0.1126], ["Si", 0.5, 0.1667, 0.1126], ["Si", 0.6667, 0.5, 0.1126], ["Si", 0.8333, 0.8333, 0.1126], ["Si", 0.6667, 1.0, 0.1126], ["Si", 0.8333, 0.3333, 0.1126], ["Si", 0.0, 0.6667, 0.1126], ["Si", 0.0, 0.1667, 0.1126], ["C", 0.1667, 0.6667, 0.1267], ["C", 0.3333, 0.0, 0.1267], ["C", 0.1667, 0.1667, 0.1267], ["C", 0.3333, 0.5, 0.1267], ["C", 0.5, 0.8333, 0.1267], ["C", 0.5, 0.3333, 0.1267], ["C", 0.6667, 0.6667, 0.1267], ["C", 0.8333, 0.0, 0.1267], ["C", 0.6667, 0.1667, 0.1267], ["C", 0.8333, 0.5, 0.1267], ["C", 0.0, 0.8333, 0.1267], ["C", 0.0, 0.3333, 0.1267], ["Si", 0.1667, 0.6667, 0.1689], ["Si", 0.3333, 0.0, 0.1689], ["Si", 0.1667, 0.1667, 0.1689], ["Si", 0.3333, 0.5, 0.1689], ["Si", 0.5, 0.8333, 0.1689], ["Si", 0.5, 0.3333, 0.1689], ["Si", 0.6667, 0.6667, 0.1689], ["Si", 0.8333, 0.0, 0.1689], ["Si", 0.6667, 0.1667, 0.1689], ["Si", 0.8333, 0.5, 0.1689], ["Si", 0.0, 0.8333, 0.1689], ["Si", 0.0, 0.3333, 0.1689], ["C", 1.0, 0.5, 0.1829], ["C", 0.1667, 0.8333, 0.1829], ["C", 0.0, 0.0, 0.1829], ["C", 0.1667, 0.3333, 0.1829], ["C", 0.3333, 0.6667, 0.1829], ["C", 0.3333, 0.1667, 0.1829], ["C", 0.5, 0.5, 0.1829], ["C", 0.6667, 0.8333, 0.1829], ["C", 0.5, 1.0, 0.1829], ["C", 0.6667, 0.3333, 0.1829], ["C", 0.8333, 0.6667, 0.1829], ["C", 0.8333, 0.1667, 0.1829], ["Si", 1.0, 0.5, 0.2252], ["Si", 0.1667, 0.8333, 0.2252], ["Si", 0.0, 0.0, 0.2252], ["Si", 0.1667, 0.3333, 0.2252], ["Si", 0.3333, 0.6667, 0.2252], ["Si", 0.3333, 0.1667, 0.2252], ["Si", 0.5, 0.5, 0.2252], ["Si", 0.6667, 0.8333, 0.2252], ["Si", 0.5, 1.0, 0.2252], ["Si", 0.6667, 0.3333, 0.2252], ["Si", 0.8333, 0.6667, 0.2252], ["Si", 0.8333, 0.1667, 0.2252], ["C", 0.1667, 0.6667, 0.2393], ["C", 0.3333, 0.0, 0.2393], ["C", 0.1667, 0.1667, 0.2393], ["C", 0.3333, 0.5, 0.2393], ["C", 0.5, 0.8333, 0.2393], ["C", 0.5, 0.3333, 0.2393], ["C", 0.6667, 0.6667, 0.2393], ["C", 0.8333, 0.0, 0.2393], ["C", 0.6667, 0.1667, 0.2393], ["C", 0.8333, 0.5, 0.2393], ["C", 0.0, 0.8333, 0.2393], ["C", 0.0, 0.3333, 0.2393], ["H", 0.1667, 0.6667, 0.2632], ["H", 0.3333, 0.0, 0.2632], ["H", 0.1667, 0.1667, 0.2632], ["H", 0.3333, 0.5, 0.2632], ["H", 0.5, 0.8333, 0.2632], ["H", 0.5, 0.3333, 0.2632], ["H", 0.6667, 0.6667, 0.2632], ["H", 0.8333, 0.0, 0.2632], ["H", 0.6667, 0.1667, 0.2632], ["H", 0.8333, 0.5, 0.2632], ["H", 0.0, 0.8333, 0.2632], ["H", 0.0, 0.3333, 0.2632], ["O", 0.9177, 0.7496, 0.824], ["O", 0.9885, 0.9935, 0.9645], ["O", 0.4912, 0.8713, 0.714], ["O", 0.0032, 0.4763, 0.651], ["Al", 0.6951, 0.789, 0.8935], ["O", 0.8848, 0.5307, 0.8584], ["Al", 0.1784, 0.4961, 0.6738], ["Al", 0.2048, 0.8384, 0.6856], ["O", 0.5396, 0.0486, 0.7528], ["O", 0.5291, 0.6773, 0.9154], ["O", 0.75, 0.3946, 0.91], ["O", 0.8359, 0.1611, 0.6491], ["O", 0.971, 0.7073, 0.9083], ["O", 0.0888, 0.5155, 0.7912], ["Al", 0.739, 0.3623, 0.8707], ["O", 0.0239, 0.4271, 0.9098], ["Al", 0.9225, 0.428, 0.7718], ["Al", 0.159, 0.1953, 0.7772], ["O", 0.2032, 0.665, 0.7], ["O", 0.6826, 0.8527, 0.6502], ["O", 0.281, 0.4065, 0.9238], ["O", 0.0222, 0.0579, 0.8004], ["O", 0.7332, 0.6805, 0.873], ["Al", 0.4149, 0.1397, 0.8389], ["Al", 0.4413, 0.3578, 0.875], ["O", 0.8527, 0.502, 0.799], ["O", 0.0438, 0.1909, 0.8787], ["Al", 0.8218, 0.9851, 0.9499], ["Al", 0.3863, 0.8674, 0.7497], ["Al", 0.6585, 0.0334, 0.8501], ["O", 0.6084, 0.3352, 0.7544], ["O", 0.0172, 0.3519, 0.6954], ["O", 0.0194, 0.7326, 0.7023], ["Al", 0.8451, 0.3047, 0.6725], ["O", 0.3066, 0.1618, 0.6497], ["O", 0.6555, 0.34, 0.9649], ["Al", 0.0055, 0.2073, 0.7164], ["O", 0.4393, 0.1286, 0.9228], ["O", 0.7029, 0.5205, 0.7], ["Al", 0.846, 0.6836, 0.6875], ["Al", 0.2717, 0.6473, 0.7853], ["O", 0.8317, 0.1447, 0.9627], ["O", 0.0631, 0.4286, 0.8463], ["O", 0.4885, 0.9991, 0.9655], ["O", 0.2019, 0.8902, 0.9596], ["O", 0.03, 0.9378, 0.8641], ["O", 0.4521, 0.3141, 0.7051], ["O", 0.1276, 0.3099, 0.9651], ["Al", 0.7823, 0.6248, 0.7948], ["O", 0.7826, 0.2199, 0.8672], ["O", 0.6679, 0.8439, 0.9652], ["O", 0.8284, 0.0728, 0.703], ["O", 0.5579, 0.2986, 0.8603], ["Al", 0.4301, 0.4962, 0.8173], ["O", 0.834, 0.8348, 0.7008], ["Al", 0.2026, 0.2197, 0.9427], ["O", 0.2989, 0.6299, 0.884], ["Al", 0.4626, 0.3228, 0.7783], ["Al", 0.5045, 0.4993, 0.6919], ["O", 0.1371, 0.0743, 0.9167], ["O", 0.3637, 0.8403, 0.791], ["O", 0.2925, 0.9951, 0.706], ["Al", 0.1513, 0.4675, 0.9412], ["O", 0.1816, 0.8421, 0.6484], ["O", 0.36, 0.671, 0.7522], ["O", 0.3122, 0.3364, 0.7971], ["Al", 0.2457, 0.5733, 0.8491], ["O", 0.2955, 0.1847, 0.7558], ["Si", 0.4562, 0.5154, 0.93], ["O", 0.7375, 0.9538, 0.7531], ["O", 0.3302, 0.5057, 0.6961], ["O", 0.5025, 0.5135, 0.9639], ["O", 0.1408, 0.1647, 0.7022], ["O", 0.513, 0.5062, 0.6521], ["O", 0.5096, 0.412, 0.9124], ["O", 0.3519, 0.6064, 0.816], ["O", 0.169, 0.3344, 0.6486], ["O", 0.614, 0.892, 0.8795], ["O", 0.3219, 0.2015, 0.9658], ["Al", 0.1621, 0.1766, 0.6631], ["O", 0.8662, 0.6941, 0.962], ["Al", 0.8406, 0.0763, 0.7832], ["Si", 0.1216, 0.0958, 0.8809], ["O", 0.7064, 0.3276, 0.6513], ["Al", 0.4393, 0.7762, 0.8991], ["Al", 0.4146, 0.6756, 0.7151], ["O", 0.746, 0.0307, 0.8181], ["Al", 0.6193, 0.1977, 0.7757], ["O", 0.9536, 0.506, 0.7371], ["Al", 0.5809, 0.3025, 0.9302], ["Al", 0.0022, 0.5438, 0.8263], ["Al", 0.9295, 0.5256, 0.9231], ["Al", 0.2962, 0.1521, 0.7166], ["O", 0.2903, 0.1792, 0.8668], ["O", 0.2378, 0.9902, 0.8235], ["O", 0.7077, 0.2302, 0.7058], ["Al", 0.9678, 0.8378, 0.9356], ["O", 0.3608, 0.8585, 0.9172], ["O", 0.1863, 0.7738, 0.7498], ["Si", 0.3696, 0.9745, 0.9402], ["O", 0.5001, 0.2074, 0.803], ["O", 0.4712, 0.0046, 0.8456], ["O", 0.0039, 0.5074, 0.9598], ["Al", 0.659, 0.0405, 0.7229], ["Al", 0.6307, 0.3436, 0.7138], ["Al", 0.0476, 0.9374, 0.823], ["O", 0.8416, 0.8947, 0.9181], ["O", 0.8513, 0.6862, 0.6493], ["Al", 0.3103, 0.8728, 0.8245], ["O", 0.41, 0.4743, 0.8555], ["O", 0.2966, 0.6183, 0.9611], ["Al", 0.9049, 0.7112, 0.8666], ["O", 0.8039, 0.2381, 0.7769], ["O", 0.0215, 0.2051, 0.7563], ["O", 0.8057, 0.73, 0.7643], ["O", 0.1769, 0.7009, 0.8372], ["O", 0.5712, 0.6571, 0.719], ["Al", 0.7364, 0.793, 0.7367], ["Si", 0.0825, 0.6566, 0.7255], ["Al", 0.8275, 0.9575, 0.6737], ["O", 0.9959, 0.0201, 0.6501], ["O", 0.5838, 0.5087, 0.7994], ["O", 0.3067, 0.642, 0.6494], ["Al", 0.9796, 0.3108, 0.8764]]}, "structure_after_r2scan": {"lattice_angstrom": [[9.228, 5.328, 0.0], [-9.228, 5.328, 0.0], [0.0, 0.0, 44.721]], "sites_fractional": [["Si", 0.0004, 0.496, 0.6143], ["Si", 0.1678, 0.8298, 0.6127], ["Si", 0.9979, 0.998, 0.6117], ["Si", 0.1684, 0.3348, 0.611], ["Si", 0.3269, 0.6581, 0.614], ["Si", 0.3338, 0.1675, 0.6133], ["Si", 0.5046, 0.4999, 0.616], ["Si", 0.6699, 0.8326, 0.6141], ["Si", 0.5013, 0.9989, 0.6056], ["Si", 0.6746, 0.3331, 0.6159], ["Si", 0.8365, 0.6672, 0.6137], ["Si", 0.8358, 0.163, 0.6125], ["C", 0.1649, 0.6632, 0.5987], ["C", 0.3343, 0.0002, 0.5988], ["C", 0.1662, 0.1653, 0.5983], ["C", 0.3376, 0.4989, 0.5989], ["C", 0.4986, 0.829, 0.6005], ["C", 0.5046, 0.3322, 0.6011], ["C", 0.6681, 0.6661, 0.5997], ["C", 0.8329, 0.9973, 0.598], ["C", 0.6689, 0.1654, 0.5987], ["C", 0.8356, 0.4995, 0.5998], ["C", 0.0029, 0.8342, 0.5989], ["C", 0.0001, 0.3317, 0.5982], ["Si", 0.1651, 0.6649, 0.5569], ["Si", 0.3332, 0.0004, 0.5559], ["Si", 0.1664, 0.1667, 0.5564], ["Si", 0.3343, 0.4997, 0.557], ["Si", 0.4995, 0.8316, 0.5565], ["Si", 0.5015, 0.334, 0.5579], ["Si", 0.6668, 0.6662, 0.5574], ["Si", 0.8336, 0.9993, 0.5564], ["Si", 0.6674, 0.1674, 0.556], ["Si", 0.8336, 0.5001, 0.5574], ["Si", 0.0, 0.833, 0.5568], ["Si", 0.0001, 0.3333, 0.5565], ["C", 0.1667, 0.5, 0.5425], ["C", 0.3333, 0.8333, 0.5425], ["C", 0.1667, 1.0, 0.5425], ["C", 0.3333, 0.3333, 0.5425], ["C", 0.5, 0.6667, 0.5425], ["C", 0.5, 0.1667, 0.5425], ["C", 0.6667, 0.5, 0.5425], ["C", 0.8333, 0.8333, 0.5425], ["C", 0.6667, 1.0, 0.5425], ["C", 0.8333, 0.3333, 0.5425], ["C", 0.0, 0.6667, 0.5425], ["C", 0.0, 0.1667, 0.5425], ["Si", 0.1667, 0.5, 0.5002], ["Si", 0.3333, 0.8333, 0.5002], ["Si", 0.1667, 1.0, 0.5002], ["Si", 0.3333, 0.3333, 0.5002], ["Si", 0.5, 0.6667, 0.5002], ["Si", 0.5, 0.1667, 0.5002], ["Si", 0.6667, 0.5, 0.5002], ["Si", 0.8333, 0.8333, 0.5002], ["Si", 0.6667, 1.0, 0.5002], ["Si", 0.8333, 0.3333, 0.5002], ["Si", 0.0, 0.6667, 0.5002], ["Si", 0.0, 0.1667, 0.5002], ["C", 0.1667, 0.6667, 0.4861], ["C", 0.3333, 0.0, 0.4861], ["C", 0.1667, 0.1667, 0.4861], ["C", 0.3333, 0.5, 0.4861], ["C", 0.5, 0.8333, 0.4861], ["C", 0.5, 0.3333, 0.4861], ["C", 0.6667, 0.6667, 0.4861], ["C", 0.8333, 0.0, 0.4861], ["C", 0.6667, 0.1667, 0.4861], ["C", 0.8333, 0.5, 0.4861], ["C", 0.0, 0.8333, 0.4861], ["C", 0.0, 0.3333, 0.4861], ["Si", 0.1667, 0.6667, 0.4439], ["Si", 0.3333, 0.0, 0.4439], ["Si", 0.1667, 0.1667, 0.4439], ["Si", 0.3333, 0.5, 0.4439], ["Si", 0.5, 0.8333, 0.4439], ["Si", 0.5, 0.3333, 0.4439], ["Si", 0.6667, 0.6667, 0.4439], ["Si", 0.8333, 0.0, 0.4439], ["Si", 0.6667, 0.1667, 0.4439], ["Si", 0.8333, 0.5, 0.4439], ["Si", 0.0, 0.8333, 0.4439], ["Si", 0.0, 0.3333, 0.4439], ["C", 1.0, 0.5, 0.4299], ["C", 0.1667, 0.8333, 0.4299], ["C", 0.0, 0.0, 0.4299], ["C", 0.1667, 0.3333, 0.4299], ["C", 0.3333, 0.6667, 0.4299], ["C", 0.3333, 0.1667, 0.4299], ["C", 0.5, 0.5, 0.4299], ["C", 0.6667, 0.8333, 0.4299], ["C", 0.5, 1.0, 0.4299], ["C", 0.6667, 0.3333, 0.4299], ["C", 0.8333, 0.6667, 0.4299], ["C", 0.8333, 0.1667, 0.4299], ["Si", 1.0, 0.5, 0.3876], ["Si", 0.1667, 0.8333, 0.3876], ["Si", 0.0, 0.0, 0.3876], ["Si", 0.1667, 0.3333, 0.3876], ["Si", 0.3333, 0.6667, 0.3876], ["Si", 0.3333, 0.1667, 0.3876], ["Si", 0.5, 0.5, 0.3876], ["Si", 0.6667, 0.8333, 0.3876], ["Si", 0.5, 1.0, 0.3876], ["Si", 0.6667, 0.3333, 0.3876], ["Si", 0.8333, 0.6667, 0.3876], ["Si", 0.8333, 0.1667, 0.3876], ["C", 0.1667, 0.6667, 0.3735], ["C", 0.3333, 0.0, 0.3735], ["C", 0.1667, 0.1667, 0.3735], ["C", 0.3333, 0.5, 0.3735], ["C", 0.5, 0.8333, 0.3735], ["C", 0.5, 0.3333, 0.3735], ["C", 0.6667, 0.6667, 0.3735], ["C", 0.8333, 0.0, 0.3735], ["C", 0.6667, 0.1667, 0.3735], ["C", 0.8333, 0.5, 0.3735], ["C", 0.0, 0.8333, 0.3735], ["C", 0.0, 0.3333, 0.3735], ["H", 0.1667, 0.6667, 0.3495], ["H", 0.3333, 0.0, 0.3495], ["H", 0.1667, 0.1667, 0.3495], ["H", 0.3333, 0.5, 0.3495], ["H", 0.5, 0.8333, 0.3495], ["H", 0.5, 0.3333, 0.3495], ["H", 0.6667, 0.6667, 0.3495], ["H", 0.8333, 0.0, 0.3495], ["H", 0.6667, 0.1667, 0.3495], ["H", 0.8333, 0.5, 0.3495], ["H", 0.0, 0.8333, 0.3495], ["H", 0.0, 0.3333, 0.3495], ["Si", 0.9966, 0.503, 0.9973], ["Si", 0.1757, 0.8451, 0.9976], ["Si", 0.9969, 0.9998, 0.0035], ["Si", 0.1597, 0.3295, 0.0014], ["Si", 0.3237, 0.6571, 0.9974], ["Si", 0.3326, 0.1728, 0.0017], ["Si", 0.4991, 0.5018, 0.9999], ["Si", 0.661, 0.8309, 0.0011], ["Si", 0.4992, 0.0002, 0.0016], ["Si", 0.6633, 0.3345, 1.0], ["Si", 0.8391, 0.6736, 0.9978], ["Si", 0.8302, 0.1638, 0.9986], ["C", 0.1643, 0.6704, 0.0115], ["C", 0.3349, 0.0055, 0.0146], ["C", 0.1629, 0.1667, 0.0156], ["C", 0.3298, 0.4968, 0.0137], ["C", 0.4923, 0.8276, 0.0135], ["C", 0.4994, 0.3368, 0.0146], ["C", 0.6681, 0.6668, 0.0133], ["C", 0.8301, 0.9993, 0.0152], ["C", 0.6672, 0.1679, 0.0136], ["C", 0.8328, 0.5031, 0.0123], ["C", 0.0049, 0.8366, 0.0135], ["C", 0.9957, 0.3357, 0.0128], ["Si", 0.1663, 0.6677, 0.0551], ["Si", 0.3331, 0.0005, 0.0565], ["Si", 0.1661, 0.1669, 0.0573], ["Si", 0.3328, 0.4996, 0.0561], ["Si", 0.4977, 0.8311, 0.0559], ["Si", 0.5001, 0.3341, 0.0565], ["Si", 0.6673, 0.6662, 0.0559], ["Si", 0.8325, 0.0001, 0.0568], ["Si", 0.6674, 0.1671, 0.056], ["Si", 0.8337, 0.5009, 0.0554], ["Si", 0.0013, 0.8333, 0.0561], ["Si", 0.9986, 0.3339, 0.0558], ["C", 0.1667, 0.5, 0.0703], ["C", 0.3333, 0.8333, 0.0703], ["C", 0.1667, 1.0, 0.0703], ["C", 0.3333, 0.3333, 0.0703], ["C", 0.5, 0.6667, 0.0703], ["C", 0.5, 0.1667, 0.0703], ["C", 0.6667, 0.5, 0.0703], ["C", 0.8333, 0.8333, 0.0703], ["C", 0.6667, 1.0, 0.0703], ["C", 0.8333, 0.3333, 0.0703], ["C", 0.0, 0.6667, 0.0703], ["C", 0.0, 0.1667, 0.0703], ["Si", 0.1667, 0.5, 0.1126], ["Si", 0.3333, 0.8333, 0.1126], ["Si", 0.1667, 1.0, 0.1126], ["Si", 0.3333, 0.3333, 0.1126], ["Si", 0.5, 0.6667, 0.1126], ["Si", 0.5, 0.1667, 0.1126], ["Si", 0.6667, 0.5, 0.1126], ["Si", 0.8333, 0.8333, 0.1126], ["Si", 0.6667, 1.0, 0.1126], ["Si", 0.8333, 0.3333, 0.1126], ["Si", 0.0, 0.6667, 0.1126], ["Si", 0.0, 0.1667, 0.1126], ["C", 0.1667, 0.6667, 0.1267], ["C", 0.3333, 0.0, 0.1267], ["C", 0.1667, 0.1667, 0.1267], ["C", 0.3333, 0.5, 0.1267], ["C", 0.5, 0.8333, 0.1267], ["C", 0.5, 0.3333, 0.1267], ["C", 0.6667, 0.6667, 0.1267], ["C", 0.8333, 0.0, 0.1267], ["C", 0.6667, 0.1667, 0.1267], ["C", 0.8333, 0.5, 0.1267], ["C", 0.0, 0.8333, 0.1267], ["C", 0.0, 0.3333, 0.1267], ["Si", 0.1667, 0.6667, 0.1689], ["Si", 0.3333, 0.0, 0.1689], ["Si", 0.1667, 0.1667, 0.1689], ["Si", 0.3333, 0.5, 0.1689], ["Si", 0.5, 0.8333, 0.1689], ["Si", 0.5, 0.3333, 0.1689], ["Si", 0.6667, 0.6667, 0.1689], ["Si", 0.8333, 0.0, 0.1689], ["Si", 0.6667, 0.1667, 0.1689], ["Si", 0.8333, 0.5, 0.1689], ["Si", 0.0, 0.8333, 0.1689], ["Si", 0.0, 0.3333, 0.1689], ["C", 1.0, 0.5, 0.1829], ["C", 0.1667, 0.8333, 0.1829], ["C", 0.0, 0.0, 0.1829], ["C", 0.1667, 0.3333, 0.1829], ["C", 0.3333, 0.6667, 0.1829], ["C", 0.3333, 0.1667, 0.1829], ["C", 0.5, 0.5, 0.1829], ["C", 0.6667, 0.8333, 0.1829], ["C", 0.5, 1.0, 0.1829], ["C", 0.6667, 0.3333, 0.1829], ["C", 0.8333, 0.6667, 0.1829], ["C", 0.8333, 0.1667, 0.1829], ["Si", 1.0, 0.5, 0.2252], ["Si", 0.1667, 0.8333, 0.2252], ["Si", 0.0, 0.0, 0.2252], ["Si", 0.1667, 0.3333, 0.2252], ["Si", 0.3333, 0.6667, 0.2252], ["Si", 0.3333, 0.1667, 0.2252], ["Si", 0.5, 0.5, 0.2252], ["Si", 0.6667, 0.8333, 0.2252], ["Si", 0.5, 1.0, 0.2252], ["Si", 0.6667, 0.3333, 0.2252], ["Si", 0.8333, 0.6667, 0.2252], ["Si", 0.8333, 0.1667, 0.2252], ["C", 0.1667, 0.6667, 0.2393], ["C", 0.3333, 0.0, 0.2393], ["C", 0.1667, 0.1667, 0.2393], ["C", 0.3333, 0.5, 0.2393], ["C", 0.5, 0.8333, 0.2393], ["C", 0.5, 0.3333, 0.2393], ["C", 0.6667, 0.6667, 0.2393], ["C", 0.8333, 0.0, 0.2393], ["C", 0.6667, 0.1667, 0.2393], ["C", 0.8333, 0.5, 0.2393], ["C", 0.0, 0.8333, 0.2393], ["C", 0.0, 0.3333, 0.2393], ["H", 0.1667, 0.6667, 0.2632], ["H", 0.3333, 0.0, 0.2632], ["H", 0.1667, 0.1667, 0.2632], ["H", 0.3333, 0.5, 0.2632], ["H", 0.5, 0.8333, 0.2632], ["H", 0.5, 0.3333, 0.2632], ["H", 0.6667, 0.6667, 0.2632], ["H", 0.8333, 0.0, 0.2632], ["H", 0.6667, 0.1667, 0.2632], ["H", 0.8333, 0.5, 0.2632], ["H", 0.0, 0.8333, 0.2632], ["H", 0.0, 0.3333, 0.2632], ["O", 0.9152, 0.738, 0.8235], ["O", 0.9958, 0.0073, 0.9653], ["O", 0.4933, 0.8564, 0.7139], ["O", 0.0031, 0.4727, 0.651], ["Al", 0.6986, 0.7796, 0.8931], ["O", 0.8834, 0.5116, 0.8574], ["Al", 0.1779, 0.4888, 0.6735], ["Al", 0.2058, 0.8279, 0.6849], ["O", 0.5428, 0.0337, 0.7522], ["O", 0.5325, 0.6741, 0.9145], ["O", 0.7452, 0.3825, 0.9092], ["O", 0.8349, 0.1579, 0.6486], ["O", 0.9674, 0.6895, 0.9069], ["O", 0.0933, 0.4892, 0.7912], ["Al", 0.7341, 0.3479, 0.8701], ["O", 0.0222, 0.417, 0.9096], ["Al", 0.9298, 0.4154, 0.7715], ["Al", 0.1634, 0.1813, 0.7766], ["O", 0.2055, 0.6564, 0.7], ["O", 0.6826, 0.8484, 0.65], ["O", 0.2823, 0.4239, 0.9204], ["O", 0.0293, 0.044, 0.7997], ["O", 0.7324, 0.6669, 0.8728], ["Al", 0.4241, 0.1255, 0.8372], ["Al", 0.4285, 0.3378, 0.8759], ["O", 0.8627, 0.4903, 0.7987], ["O", 0.0338, 0.1694, 0.8841], ["Al", 0.8192, 0.9784, 0.9497], ["Al", 0.3902, 0.8521, 0.7506], ["Al", 0.6661, 0.0239, 0.8491], ["O", 0.6105, 0.321, 0.7531], ["O", 0.0171, 0.3424, 0.695], ["O", 0.0218, 0.7225, 0.702], ["Al", 0.8454, 0.299, 0.6719], ["O", 0.306, 0.1581, 0.6491], ["O", 0.6558, 0.3384, 0.9643], ["Al", 0.0066, 0.1982, 0.716], ["O", 0.4397, 0.122, 0.9224], ["O", 0.7058, 0.5091, 0.6993], ["Al", 0.8485, 0.6727, 0.6871], ["Al", 0.2732, 0.6317, 0.7864], ["O", 0.83, 0.1392, 0.9622], ["O", 0.0761, 0.4114, 0.8477], ["O", 0.4914, 0.9973, 0.9656], ["O", 0.2053, 0.8835, 0.9597], ["O", 0.025, 0.9233, 0.8637], ["O", 0.4538, 0.3046, 0.704], ["O", 0.1354, 0.3032, 0.964], ["Al", 0.7899, 0.6109, 0.7943], ["O", 0.784, 0.21, 0.8665], ["O", 0.6681, 0.8389, 0.9653], ["O", 0.8305, 0.0615, 0.7025], ["O", 0.55, 0.2855, 0.8598], ["Al", 0.4375, 0.4795, 0.8158], ["O", 0.8337, 0.8216, 0.7007], ["Al", 0.162, 0.1582, 0.9483], ["O", 0.3151, 0.6485, 0.878], ["Al", 0.4661, 0.3057, 0.7771], ["Al", 0.5054, 0.4894, 0.6913], ["O", 0.1224, 0.0296, 0.918], ["O", 0.3695, 0.8257, 0.7915], ["O", 0.2939, 0.9873, 0.7042], ["Al", 0.1554, 0.4612, 0.9405], ["O", 0.182, 0.8368, 0.6481], ["O", 0.3551, 0.6546, 0.7521], ["O", 0.3188, 0.3176, 0.797], ["Al", 0.268, 0.5306, 0.8502], ["O", 0.2993, 0.1732, 0.7545], ["Si", 0.4511, 0.5107, 0.9292], ["O", 0.7406, 0.939, 0.7526], ["O", 0.3302, 0.4953, 0.6955], ["O", 0.499, 0.5087, 0.9632], ["O", 0.1431, 0.1584, 0.7015], ["O", 0.5149, 0.5026, 0.6518], ["O", 0.504, 0.4039, 0.9121], ["O", 0.3587, 0.5878, 0.815], ["O", 0.1676, 0.3294, 0.6482], ["O", 0.6261, 0.8896, 0.8791], ["O", 0.3172, 0.1854, 0.9658], ["Al", 0.1616, 0.1716, 0.6624], ["O", 0.8727, 0.7001, 0.9618], ["Al", 0.8457, 0.0648, 0.7821], ["Si", 0.1125, 0.0737, 0.8827], ["O", 0.7065, 0.3235, 0.6509], ["Al", 0.4484, 0.7784, 0.8976], ["Al", 0.4143, 0.6615, 0.7154], ["O", 0.7557, 0.0235, 0.8173], ["Al", 0.6252, 0.1853, 0.7741], ["O", 0.9605, 0.4992, 0.7375], ["Al", 0.5773, 0.2974, 0.93], ["Al", 0.0111, 0.5245, 0.8265], ["Al", 0.9262, 0.5102, 0.9223], ["Al", 0.2973, 0.1426, 0.7153], ["O", 0.2787, 0.1637, 0.8698], ["O", 0.245, 0.9814, 0.8243], ["O", 0.7078, 0.2179, 0.7049], ["Al", 0.9693, 0.8245, 0.9322], ["O", 0.3676, 0.8539, 0.9174], ["O", 0.1915, 0.7709, 0.7495], ["Si", 0.3719, 0.9686, 0.9402], ["O", 0.5079, 0.1938, 0.8018], ["O", 0.4789, 0.9926, 0.8448], ["O", 0.0009, 0.4999, 0.9595], ["Al", 0.6605, 0.0259, 0.7223], ["Al", 0.6316, 0.3317, 0.7126], ["Al", 0.0522, 0.9243, 0.8229], ["O", 0.8405, 0.8837, 0.9187], ["O", 0.8526, 0.683, 0.6491], ["Al", 0.3111, 0.8558, 0.825], ["O", 0.3905, 0.4491, 0.8545], ["O", 0.2915, 0.6136, 0.9619], ["Al", 0.9012, 0.6912, 0.8648], ["O", 0.8083, 0.2255, 0.7751], ["O", 0.0248, 0.1915, 0.7559], ["O", 0.8073, 0.7111, 0.7632], ["O", 0.1662, 0.6897, 0.8336], ["O", 0.5709, 0.6425, 0.7192], ["Al", 0.7376, 0.7776, 0.7367], ["Si", 0.0873, 0.6509, 0.7259], ["Al", 0.8281, 0.9441, 0.6737], ["O", 0.995, 0.0151, 0.6498], ["O", 0.5914, 0.4928, 0.7992], ["O", 0.3045, 0.636, 0.6492], ["Al", 0.9789, 0.2962, 0.8774]]}, "definitions": "The barrier for holes is the channel's valence edge less the insulator's, and that for electrons is the insulator's conduction edge less the channel's. By our own rule, the glass's valence edge passes over one filled level for every 20 anions, which in oxides usually puts it 0.2 to 0.7 eV under the highest, and with nitrogen can put it further. Its conduction edge passes over up to as many empty levels that are spread over fewer than ten atoms.", "run_times": ["r²SCAN and HSE06 on the channel's crystal (8 atoms): 8 s on 16 vCPUs (Intel Xeon).", "melt, quench and vibrations of the glass with PET-MAD, 6 runs (125 atoms): 2,697 to 4,099 s each on 4 vCPUs (AMD EPYC).", "r²SCAN relaxation of the glass in the DFT code, 6 runs (125 atoms): 99 to 333 s each on 16 vCPUs (AMD EPYC, Intel Xeon).", "levels of the glass in the DFT code, once with HSE06 and twice with dielectric-dependent PBE0, 6 runs (125 atoms): 133 to 356 s each on 16 vCPUs (AMD EPYC, Intel Xeon).", "melt and quench of the insulator on the channel with PET-MAD, 10 runs (292 atoms): 737 to 6,252 s each on 16 vCPUs (AMD EPYC, Intel Xeon).", "r²SCAN relaxation of the stack in the DFT code, 10 runs (388 atoms): 120 to 407 s each on 16 vCPUs (AMD EPYC, Intel Xeon)."]}